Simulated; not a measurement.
{"formula": "KMnF3", "space_group": "Pnma", "property": "refractive index and optical absorption", "method": {"name": "r²SCAN+U by independent particles, moved to HSE06's gap, without excitons, local fields, phonons or spin–orbit coupling", "program": "dft", "known_error": "We have no test on magnets, and in our tests on 54 other crystals with direct gaps over 1.2 eV, it missed the refractive index measured below the gap by 3% on average."}, "notes": ["In a magnet one shift for all transitions is crude, and those within an ion's own shell, which colour many such crystals, are missing.", "The onsets share the error of HSE06's gap. We have no test on such salts of divalent manganese, and in our tests on ten ionic halides without moments, to which it gave 4 to 6 eV, HSE06 was 1.1 to 2.6 eV narrower than the measured band gap.", "The remaining notes are on the crystal's structure and ground state.", "In our tests on five chlorides and bromides, the gap in r²SCAN with a U was up to 1.5 eV too narrow. We have tested no fluoride, whose gap may be several eV too narrow.", "r²SCAN+U can choose the wrong magnetic order, or give one to a crystal that really has none."], "structure": {"cell": {"a": 5.898, "b": 8.363, "c": 5.916}, "sites": [["K", "4c", 0.0125, 0.25, 0.4984], ["Mn", "4a", 0, 0, 0], ["F", "4c", 0.4958, 0.25, 0.5393], ["F", "8d", 0.2271, 0.5201, 0.7272]], "relaxed_in": "r²SCAN+U (U = 1.7 eV on Mn)", "starting_structure": "a calculated one from the Materials Project"}, "values": {"refractive_index_at_long_wavelengths": 1.47, "electronic_permittivity": 2.17, "refractive_index_at_589_nm": 1.48, "birefringence_at_long_wavelengths": 0.001, "birefringence_at_589_nm": 0.001, "abbe_number": 75, "onset_of_direct_absorption_at_1_per_μm_eV": 6.32, "onset_above_band_gap_eV": 1.1, "onset_of_direct_absorption_at_10_per_μm_eV": 6.87, "direct_absorption_at_589_nm_per_μm": 0, "efficiency_of_an_ideal_solar_cell_0.5_μm_thick_by_direct_absorption_percent": 0.0}, "measured": ["Measured on KMnF3 (Pm-3m): electronic permittivity 2.07 (infrared reflection).", "Measured on KMnF3 (cubic, Pm-3m): electronic permittivity 2.1 (300 K, infrared reflection).", "Measured on KMnF3 (cubic, Pm-3m): refractive index 1.4464 (at 605 nm, 298 K).", "Measured on KMnF3 (cubic, Pm-3m): refractive index 1.4472 (at 579.1 nm, 298 K).", "Measured on KMnF3 (Pm-3m): refractive index 1.447 (at 589 nm)."], "ground_state": {"method": "r²SCAN+U", "program": "dft", "energy_above_hull_meV_per_atom": 0, "magnetic_order": "antiferromagnetic"}, "notes_on_the_results": {"notes": ["Every transition is moved up by 1.05 eV, which makes the least direct gap 5.32 eV, as in HSE06. The band gap in HSE06 is 5.22 eV, and without phonons nothing is absorbed between the two.", "The transition across r²SCAN+U's least direct gap, at Γ, is forbidden or nearly so: its Kane energy 2|p|²/m is under 0.01 eV. No transition at that point up to 3.0 eV higher has a mean Kane energy of 1 eV.", "Direct absorption that is under 1 per μm, but can still matter in a thick piece, begins at the least direct gap of 5.32 eV.", "The polarisations' onsets lie close together: their spread, from where one reaches 1 per μm to where all do, is 0.03 eV.", "Up to 12 eV, the mean ε₂, smoothed by 0.1 eV, has peaks of 0.29 at 6.9 eV, 2.1 at 7.9 eV and 2.2 at 10.4 eV.", "The remaining notes are on the crystal's structure and ground state.", "The crystal's relaxation began in space group P2_1/m with 20 atoms in the primitive cell, and ended within 0.03 Å of the higher symmetry of space group Pnma."]}, "run_times": {"this_property": ["HSE06 single point with band energies (20 atoms, 24 k-points, bands at 5 k-points, spin-polarised): 65 s on 16 vCPUs (Intel Xeon).", "r²SCAN+U single point with independent-particle optics (20 atoms, 150 k-points, 75-point k-mesh for the optics, 172 bands, k·p interpolation between the k-points, spin-polarised): 65 s on 16 vCPUs (AMD EPYC).", "r²SCAN+U single point with independent-particle optics (20 atoms, 150 k-points, 1 k-point for the optics, 56 empty bands, spin-polarised): 86 s on 16 vCPUs (Intel Xeon).", "Together these used 58 vCPU-minutes."]}}